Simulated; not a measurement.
{"formula": "NdPdSb", "space_group": "P6_3/mmc", "property": "vacancy", "of": {"defect": "Pd vacancy", "charge": 0}, "method": {"name": "r²SCAN supercell, relaxed in a fixed cell", "program": "our DFT code", "known_error": "In 25 pure metals the vacancy's energy was 0.3 eV from the measured one on average and up to 1.1 eV off; no alloy or metallic compound was checked, and of magnetic compounds only two oxides, whose O vacancies were 0.3 and 0.9 eV too high."}, "notes": ["It is in a supercell of 48 atoms that repeats every 11.3 Å.", "The 4f electrons of Nd are held in the core, so their moments are left out, and their number can't change beside a vacancy.", "In the compound the chemical potential of Pd is at most its element's, and wherever it is lower, the vacancy costs less by as much.", "The values leave out spin–orbit coupling.", "The remaining notes are on the crystal's structure and ground state.", "A real form can lie above another if it is made at high pressure or temperature. DFT can also misrank two forms, as r²SCAN puts rutile above anatase, and hcp Co above bcc.", "Nd is calculated as trivalent, with its 4f electrons held in the core, so their moment and levels are left out. Its PAW file is pslibrary's, regenerated with an added f projector that was set by agreement with VASP.", "The ground state's values with spin–orbit coupling are our DFT code's without it, plus the changes that VASP finds in r²SCAN, since our DFT code can't add it with our PAW files that hold 4f electrons in the core."], "caution": "Some of these results are doubtful; see the notes after them.", "values": {"formation_energy_with_its_atom_put_in_its_element_eV": 0.98, "the_same_with_no_atom_moved_eV": 1.08, "element_as": "fcc Pd (space group Fm-3m, ferromagnetic in r²SCAN, unlike the real metal; the moments lower that metal by about 10 meV per Pd atom)", "change_of_net_moment_without_4f_moments_muB": 0.0}, "structure": {"cell": {"a": 4.584, "c": 8.05}, "sites": [["Nd", "2a", 0, 0, 0], ["Pd", "2c", "1/3", "2/3", 0.25], ["Sb", "2d", "1/3", "2/3", 0.75]], "relaxed_in": "r²SCAN", "starting_structure": "a calculated one from the Materials Project"}, "ground_state": {"method": "r²SCAN", "program": "our DFT code", "energy_above_hull_meV_per_atom": 37, "magnetic_order_without_4f_moments": "none"}, "notes_on_the_results": {"notes": ["Another defect let the crystal relax to a form that is 7 meV per atom lower, so the crystal may be unstable, though in a metal so small a gain may come from the sampling of k-points.", "Relaxing moves the nearest atoms: 3 Sb by 0.12 Å inwards.", "A learned potential (PET-OMat) finds the crystal itself ready to distort, which may be its own error, so DFT started from the undistorted crystal. Other minima weren't looked for, and one may be lower.", "The remaining notes are on the crystal's structure and ground state.", "The crystal lies 37 meV per atom above another structure of this formula, one built by analogy with a form of YPdSb, in space group F-43m."]}, "run_times": {"this_property": ["The learned potential PET-OMat, relaxations of a supercell with a vacancy (47 atoms, 1 defect position): 18 s on 16 vCPUs (AMD EPYC).", "Our DFT code, r²SCAN relaxation in a fixed cell, 2 runs (16 k-points, 4 steps): 35 s (48 atoms) and 40 s (47 atoms) on 16 vCPUs (AMD EPYC).", "Our DFT code, r²SCAN single point, 4 runs (47 atoms): from 22 s (16 k-points) to 2.0 min (5×5×5 k-mesh) on 16 vCPUs (AMD EPYC), summing to 4.0 min.", "Our DFT code, r²SCAN single point, 2 runs (6 atoms): 9 s (128 k-points) and 24 s (1,000 k-points) on 4 vCPUs (AMD EPYC).", "Together these used 91 vCPU-minutes.", "Its runs, timed or not, include those on the perfect crystal, but not any shared ones behind its element's energy."]}}